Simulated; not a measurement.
{"formula": "NbB3", "space_group": "C2/c", "property": "electric field gradients and quadrupole couplings", "method": {"name": "r²SCAN", "program": "dft", "known_error": "In our tests on 74 crystals, 83 quadrupole couplings of various elements lay typically 10% from the measured ones, and within 25% four times in five, though small ones can be far off."}, "notes": ["The gradients are for atoms at rest. Vzz is the tensor's principal value of largest size. A coupling is the size of eQVzz/h, for the isotope's tabulated quadrupole moment Q (Stone, IAEA, INDC(NDS)-0833, 2021). A site's number counts its element's sites in the structure's order."], "caution": "Some of these results are doubtful; see the notes after them.", "structure": {"cell": {"a": 5.347, "b": 3.078, "c": 16.842, "beta": 93.4}, "sites": [["Nb", "8f", 0.0179, 0.0437, 0.3485], ["B", "8f", 0.1174, 0.4568, 0.55], ["B", "8f", 0.1671, 0.4566, 0.75], ["B", "8f", 0.21, 0.4397, 0.9502]], "relaxed_in": "r²SCAN", "starting_structure": "a calculated one from the Open Quantum Materials Database"}, "values": {"sites": {"Nb": {"Vzz_1e21_V_per_m2": 0.55, "asymmetry": 0.79, "isotope": "93Nb", "quadrupole_coupling_size_MHz": 4.25, "highest_NQR_line_MHz": 0.672}, "B1": {"Vzz_1e21_V_per_m2": 0.61, "asymmetry": 0.86, "Vzz_axis": "at 60° to its shortest bond (to B)", "isotope": "11B", "quadrupole_coupling_size_MHz": 0.6, "highest_NQR_line_MHz": 0.335}, "B2": {"Vzz_1e21_V_per_m2": 0.12, "asymmetry": 0.63, "Vzz_axis": "at 83° to its shortest bond (to B)", "isotope": "11B", "quadrupole_coupling_size_MHz": 0.119, "highest_NQR_line_MHz": 0.063}, "B3": {"Vzz_1e21_V_per_m2": 0.6, "asymmetry": 0.98, "isotope": "11B", "quadrupole_coupling_size_MHz": 0.585, "highest_NQR_line_MHz": 0.336}}}, "ground_state": {"method": "r²SCAN", "program": "dft", "energy_above_hull_meV_per_atom": 94, "magnetic_order": "none"}, "notes_on_the_results": {"notes": ["By Löwdin's projections, B1's p orbital along the axis of Vzz holds 0.78 electrons, and the two across it 0.84 each on average; B2's p orbital along the axis of Vzz holds 0.90 electrons, and the two across it 0.85 each on average; B3's p orbital along the axis of Vzz holds 0.78 electrons, and the two across it 0.84 each on average. These counts move charge from anions to cations, so they compare only between sites with like neighbours, and to about 0.03 electron. In our tests an imbalance of under 0.2 electron followed the gradient poorly.", "At Nb, a coarser mesh of k-points may change the gradient by up to a quarter, or by 0.04 × 10²¹ V/m² where it is small.", "Where the asymmetry is near 1, Vzz's sign and axis say little."]}, "run_times": {"this_property": ["r²SCAN single point with electric field gradients, 2 runs (16 atoms): 6 s (729 k-points) and 8 s (1,440 k-points) on 16 vCPUs (AMD EPYC).", "r²SCAN single point (16 atoms, 729 k-points): 12 s on 16 vCPUs (AMD EPYC).", "Together these used 6.9 vCPU-minutes."]}}